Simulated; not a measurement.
{"material": "amorphous Ge₃₀Te₅₄Se₁₆", "family": "infrared chalcogenide glasses", "design": {"base": "Te", "second": "Ge", "second_percent": 30, "third": "Se", "third_percent": 16, "fourth": null, "fourth_percent": 0}, "nominal_atomic_percent": {"Ge": 30.0, "Se": 16.0, "Te": 54.0}, "method": "One cell of this glass, which learned potentials quenched from the melt and DFT then relaxed. One cell's values scatter about the glass's. The melts were cooled under a load, which was chosen to bring six trial glasses near their measured densities. So fast a quench leaves more disorder than a real glass has, and the composition may really crystallise or unmix. VASP then calculated the cells in r²SCAN+rVV10 at one k-point, without spin. A cell counts as relaxed if no force is over 0.15 eV/Å. A learned potential proposes how the ions follow a strain or a field, and directions in which it slides are pinned. That can leave one cell's modulus a fifth too high. The moduli are Voigt's averages, an upper bound. Neighbours are counted within 0.4 Å of the sum of their covalent radii but not across four-membered rings, and their means are over the atoms. The mean bond length averages each kind of bond's median. The formation energy is from the elements' crystals and molecules, whose runs had their own cutoff and k-meshes, with no correction. The electrons' responses are plain r²SCAN's. The spectrum is of independent electrons on a finer mesh, with the empty bands raised by HSE06's shift. Tauc's line is fitted where α is 100,000 to 400,000 per cm. The index is at 1550 nm, from that spectrum alone. The index leaves out the defects' absorption, below the Tauc gap or under 0.25 eV in r²SCAN. A nearly gapless cell's index can be a fifth from the others'.", "check_against_measurements": {"summary": "Against measurements on chalcogenide films and glasses, this method's mean error, and its root-mean-square error in a change, were: density 3% low and 4% (32 cases, and 1 with no value); Young's modulus 14% low and 20% (32 cases); index 7% high and 11% (18 cases); dielectric constant κ 4% high and 24% (8 cases, and 2 with no value); Tauc gap 22% low and 29% (27 cases). Over amorphous materials of all sorts, they were 1% high and 2% for 50 bond lengths, and 1% high and 13% for 53 coordination numbers. Between like materials the Tauc gap did no better than predicting no change. There were too few cases to judge dielectric constant κ. No formation energy or thermal conductivity was compared.", "properties": {"density": {"bar": "met", "least_change_taken_as_resolved": "10%"}, "Young's modulus": {"bar": "missed, with an error in a change of 20%, against a bar of 13% and 44% for predicting no change", "least_change_taken_as_resolved": "22%"}, "refractive index": {"bar": "missed, with an error in a change of 11%, against a bar of 3.5% and 22% for predicting no change", "least_change_taken_as_resolved": "13%"}, "mean bond length": {"bar": "missed, with an error in a change of 2.7% among films, against a bar of 2% and 22% for predicting no change", "least_change_taken_as_resolved": "4%"}, "mean coordination number": {"bar": "missed, with an error in a change of 13% (15% among films), against a bar of 10% and 69% for predicting no change", "least_change_taken_as_resolved": "17%"}}, "failed": {"Tauc gap, between like materials": "an error in a change of 29%, against a bar of 9% and 24% for predicting no change"}}, "atoms_in_the_cell": {"Ge": 30, "Se": 16, "Te": 54}, "density_g_per_cm3": 5.147, "youngs_modulus_gpa": 18.571, "mean_coordination": 2.64, "mean_bond_length_angstrom": 2.594, "formation_energy_ev_per_atom": 0.001, "refractive_index": 3.865, "tauc_gap_ev": 0.601, "bulk_modulus_gpa": 15.64, "shear_modulus_gpa": 7.131, "hse06_gap_between_levels_at_gamma_ev": 0.653, "failures": ["It gave no response to a field. Its ε∞ was very uneven or far too large, as a level in the gap can make it, and is left out."], "structure_from_the_learned_potential": {"cubic_cell_side_angstrom": 14.817, "positions_angstrom": {"Ge": [[12.65, 3.41, 5.174], [7.833, 12.168, 4.632], [0.94, 9.807, 0.418], [6.945, 7.273, 2.012], [10.559, 5.412, 1.159], [5.216, 2.956, 6.811], [4.447, 1.181, 12.356], [7.454, 0.212, 9.978], [11.546, 1.258, 1.387], [6.414, 5.728, 9.132], [5.496, 3.446, 0.631], [11.227, 8.803, 0.424], [2.212, 2.581, 14.755], [5.769, 9.417, 11.88], [9.406, 2.41, 7.059], [4.534, 11.537, 6.703], [12.292, 10.331, 13.632], [3.815, 8.121, 0.517], [13.657, 12.889, 1.105], [0.702, 12.451, 7.012], [9.396, 7.391, 9.51], [1.779, 3.995, 5.872], [0.53, 6.84, 7.965], [9.872, 9.024, 3.889], [5.806, 9.259, 8.404], [7.38, 8.355, 14.608], [12.914, 2.315, 14.474], [14.17, 13.403, 12.409], [13.939, 9.808, 6.493], [3.487, 0.612, 0.897]], "Se": [[8.139, 7.393, 4.033], [13.205, 1.229, 5.947], [5.674, 9.557, 6.01], [1.516, 7.504, 0.781], [2.576, 12.204, 5.501], [4.33, 14.175, 13.872], [3.393, 4.542, 0.614], [4.624, 7.321, 9.192], [0.471, 10.488, 8.344], [9.968, 10.224, 1.848], [6.987, 10.521, 13.808], [0.776, 13.515, 14.675], [7.863, 14.001, 12.053], [4.705, 7.664, 2.673], [5.455, 3.549, 9.122], [4.336, 11.074, 9.018]], "Te": [[14.552, 5.176, 4.733], [4.215, 4.909, 5.425], [1.941, 5.937, 11.699], [7.859, 5.87, 11.258], [12.658, 12.232, 10.232], [2.102, 2.302, 12.188], [5.371, 1.529, 2.355], [9.63, 7.421, 13.653], [13.28, 1.221, 12.142], [11.649, 12.72, 14.33], [14.729, 9.976, 12.852], [3.322, 10.611, 12.366], [1.426, 8.143, 10.172], [7.59, 13.205, 1.205], [14.366, 10.755, 2.395], [14.158, 3.281, 8.967], [6.33, 11.159, 2.794], [7.499, 4.761, 1.585], [9.13, 1.069, 0.435], [2.58, 7.773, 6.44], [9.071, 2.329, 9.665], [11.046, 10.197, 11.357], [9.565, 10.651, 5.914], [6.172, 13.561, 6.219], [12.82, 7.053, 1.457], [8.045, 9.738, 9.587], [9.034, 14.108, 3.38], [14.142, 5.354, 12.636], [13.014, 14.582, 2.914], [13.345, 12.199, 5.587], [11.913, 8.389, 7.248], [6.334, 2.835, 13.037], [12.944, 5.412, 10.16], [10.164, 0.385, 12.41], [4.842, 14.809, 10.041], [0.355, 14.506, 8.612], [10.772, 0.274, 6.256], [3.453, 10.798, 0.299], [5.38, 7.055, 13.39], [0.029, 3.29, 1.108], [2.139, 13.73, 2.237], [3.422, 1.026, 7.168], [8.452, 13.474, 8.087], [0.663, 8.577, 4.702], [11.267, 4.173, 13.685], [12.071, 7.702, 4.414], [7.382, 2.421, 5.441], [8.097, 6.299, 7.318], [10.995, 14.488, 9.72], [1.811, 1.566, 4.983], [1.627, 13.295, 10.732], [11.008, 3.225, 3.049], [10.9, 4.543, 6.757], [1.817, 4.446, 8.521]]}}, "structure_relaxed_by_dft": {"cubic_cell_side_angstrom": 14.939, "positions_angstrom": {"Ge": [[12.702, 3.45, 5.127], [7.875, 12.306, 4.568], [0.938, 9.844, 0.437], [7.005, 7.382, 2.039], [10.636, 5.382, 1.12], [5.236, 3.082, 6.838], [4.53, 1.217, 12.464], [7.547, 0.285, 9.994], [11.62, 1.162, 1.336], [6.479, 5.881, 9.214], [5.514, 3.471, 0.638], [11.325, 8.846, 0.524], [2.226, 2.531, 14.873], [5.811, 9.389, 11.997], [9.449, 2.506, 7.087], [4.572, 11.672, 6.776], [12.407, 10.326, 13.8], [3.878, 8.188, 0.582], [13.809, 12.926, 1.08], [0.766, 12.695, 7.15], [9.408, 7.548, 9.559], [1.737, 3.896, 5.962], [0.467, 6.782, 8.077], [10.012, 9.179, 3.945], [5.863, 9.421, 8.511], [7.415, 8.419, 14.758], [13.011, 2.237, 14.57], [14.295, 13.468, 12.578], [14.194, 10.039, 6.592], [3.501, 0.566, 0.897]], "Se": [[8.594, 7.251, 3.781], [13.225, 1.318, 6.064], [5.707, 9.658, 6.129], [1.587, 7.579, 0.913], [2.641, 12.492, 5.612], [4.357, 14.304, 13.944], [3.39, 4.516, 0.636], [4.706, 7.493, 9.393], [0.63, 10.716, 8.459], [10.109, 10.375, 1.89], [7.026, 10.562, 13.923], [0.783, 13.513, 14.705], [7.947, 14.076, 12.019], [4.779, 7.743, 2.756], [5.426, 3.737, 9.14], [4.397, 11.258, 9.096]], "Te": [[14.66, 5.174, 4.803], [4.127, 4.912, 5.388], [1.918, 5.955, 11.813], [7.953, 5.933, 11.339], [12.694, 12.117, 10.281], [2.198, 2.366, 12.282], [5.424, 1.519, 2.326], [9.7, 7.457, 13.876], [13.452, 1.13, 12.242], [11.805, 12.785, 14.375], [14.817, 9.867, 12.985], [3.215, 10.398, 12.427], [1.409, 8.143, 10.26], [7.835, 13.348, 1.068], [14.503, 10.809, 2.424], [14.039, 3.387, 9.062], [6.464, 11.261, 2.721], [7.53, 4.844, 1.52], [9.205, 1.02, 0.249], [2.516, 7.803, 6.624], [9.149, 2.421, 9.699], [11.173, 10.096, 11.497], [9.571, 10.811, 5.921], [6.227, 13.69, 6.17], [12.824, 7.059, 1.643], [8.092, 9.935, 9.722], [8.973, 14.366, 3.377], [14.23, 5.381, 12.747], [13.066, 14.584, 2.887], [13.548, 12.43, 5.694], [12.118, 8.682, 7.43], [6.404, 2.882, 13.164], [13.023, 5.601, 10.27], [10.272, 0.231, 12.416], [4.921, 0.083, 10.129], [0.468, 14.701, 8.819], [10.806, 0.391, 6.225], [3.456, 10.852, 0.208], [5.448, 7.049, 13.559], [0.017, 3.252, 1.059], [2.198, 13.833, 2.306], [3.52, 1.103, 7.311], [8.447, 13.616, 8.08], [0.718, 8.711, 4.81], [11.366, 4.109, 13.773], [12.158, 7.851, 4.674], [7.408, 2.607, 5.475], [8.06, 6.587, 7.346], [11.091, 14.326, 9.721], [1.898, 1.432, 5.077], [1.593, 13.396, 10.95], [11.052, 3.15, 2.999], [10.89, 4.652, 6.607], [1.709, 4.348, 8.648]]}}, "run_times": ["melt and quench on a learned NEP in LAMMPS, and an anneal on PET-MAD-S 1.6, 6 runs (100 atoms): 941 to 1,398 s each on 4 vCPUs (AMD EPYC).", "r²SCAN+rVV10 relaxation in VASP, 6 runs (100 atoms): 719 to 1,216 s each on 16 vCPUs (AMD EPYC, Intel Xeon).", "r²SCAN response to a field in VASP, 4 runs (100 atoms): 2,917 to 4,299 s each on 16 vCPUs (AMD EPYC).", "r²SCAN+rVV10 force constants in VASP, 4 runs (100 atoms): 693 to 1,185 s each on 16 vCPUs (AMD EPYC).", "r²SCAN+rVV10 elastic constants in VASP, 6 runs (100 atoms): 857 to 1,564 s each on 16 vCPUs (AMD EPYC, Intel Xeon).", "HSE06 levels in VASP, 4 runs (100 atoms): 224 to 320 s each on 16 vCPUs (AMD EPYC, Intel Xeon).", "r²SCAN optical spectrum in VASP, 4 runs (100 atoms): 644 to 1,054 s each on 16 vCPUs (AMD EPYC)."]}